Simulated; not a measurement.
{"formula": "Ca2Ir3InGa4", "space_group": "P-4m2", "property": "Mössbauer parameters", "of": {"nucleus": "193Ir"}, "method": {"name": "r²SCAN", "program": "dft", "known_error": "These runs use's own PAW data, which differ from the ground state's."}, "notes": ["Spin–orbit coupling is left out, which can move the gradients at and beside Ir and In. In our tests it moved some heavy elements' by next to nothing, and Bi's in Bi₂Se₃ by over half."], "structure": {"cell": {"a": 4.131, "c": 11.108}, "sites": [["Ca", "2g", 0, 0.5, 0.2653], ["Ir", "1a", 0, 0, 0], ["Ir", "2g", 0, 0.5, 0.6287], ["In", "1b", 0.5, 0.5, 0], ["Ga", "1c", 0.5, 0.5, 0.5], ["Ga", "1d", 0, 0, 0.5], ["Ga", "2g", 0, 0.5, 0.8498]], "relaxed_in": "r²SCAN", "starting_structure": "a calculated one from the Alexandria database"}, "values": {"sites": {"Ir1": {"isomer_shift_mm_per_s": -0.15, "quadrupole_splitting_mm_per_s": -1.41, "Vzz_1e21_V_per_m2": -9.12, "asymmetry": 0, "Vzz_axis": "along c"}, "Ir2": {"isomer_shift_mm_per_s": 1.13, "quadrupole_splitting_mm_per_s": -2.24, "Vzz_1e21_V_per_m2": -14.5, "asymmetry": 0.11, "Vzz_axis": "along c (towards a neighbouring Ga)"}}, "mean_isomer_shift_mm_per_s": 0.71}, "ground_state": {"method": "r²SCAN", "program": "dft", "energy_above_hull_meV_per_atom": 74, "magnetic_order": "none"}, "notes_on_the_results": {"notes": ["The parameters are for atoms at rest. Velocities are for the γ ray of 73 keV. The splitting has the sign of eQVzz, for the ground level's tabulated quadrupole moment Q of +751 mb (Stone, IAEA, INDC(NDS)-0833, 2021). A site's number counts its element's sites in the structure's order.", "By Löwdin's projections in the DFT code, Ir1's d orbitals hold 8.14 electrons, and dxy + dx²−y² − (dxz + dyz)/2 − dz² is −0.10, with z along the axis of Vzz; Ir2's d orbitals hold 8.24 electrons, and dxy + dx²−y² − (dxz + dyz)/2 − dz² is +0.10, with z along the axis of Vzz. These counts move charge from anions to cations, so they compare only between sites with like neighbours, and to about 0.03 electron. A positive imbalance makes Vzz more positive, but uneven p orbitals, which aren't counted, often outweigh it.", "The isomer shift is against Ir metal, from the density at the nucleus by a straight line that is fitted to the measured shifts of 7 sites. So few sites make the known error itself unsure, and five of them are complex ions, which we calculated in salts of our own choice."]}, "run_times": {"this_property": ["r²SCAN single point with electric field gradients (10 atoms, 1,960 k-points): 1.8 min on 4 vCPUs (Intel Xeon).", "r²SCAN single point with electric field gradients on a coarser k-mesh as a check (10 atoms, 968 k-points): 59 s on 4 vCPUs (Intel Xeon).", "r²SCAN single point (10 atoms, 432 k-points): 23 s on 4 vCPUs (AMD EPYC).", "Together these used 13 vCPU-minutes."]}}